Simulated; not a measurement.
{"reaction": "In(allyl)3 → In(allyl)2 + allyl", "what": "Loss of allyl from tris(allyl)indium as a radical, in the gas", "ligands": {"allyl": "allyl"}, "about": "Each species is calculated as one uncharged molecule in vacuum, in its lowest form found, whatever its form in a real solid, liquid or vapour. Molecules are chosen to fill series, and some have never been made.", "series": ["Loss of allyl from M(allyl)3 as a radical, in the gas", "Loss of X from InX3 as a radical, in the gas", "Loss of allyl from In(allyl)Z2 as a radical, in the gas"], "method": {"program": "The DFT code, in Gaussian basis sets, with all electrons and scalar relativity (X2C).", "structures": "Shapes, conformers and spins were searched with the learned potential OrbMol-v2. The lowest few of each spin were then relaxed in PBE0-D3(BJ), which also gave the harmonic vibrations. That used x2c-TZVPPall on C and H, and the energies' basis on other atoms.", "energies": "Single points on those structures, each with a search for lower electronic states, in x2c-TZVPPall (quadruple zeta from K on) with added diffuse functions, and with no counterpoise correction. Open shells are unrestricted, and so is a singlet where that lowers it. Each species has the spin that is lowest in ωB97M-V, which is the main method. ωB97M(2) is a double hybrid.", "CCSD(T)": "On restricted Hartree–Fock orbitals, in x2c-TZVPPall, plus MP2's change on going to x2c-QZVPPall with added diffuse functions. Hf to Hg instead have cc-pwCVTZ-PP and cc-pwCVQZ-PP, with core potentials. The valence is correlated, with any shells just under it, and the rest is frozen. It isn't extrapolated to a complete basis. Where CCSD(T)'s reference wasn't Hartree–Fock's lowest determinant, both runs of MP2 kept that reference, by maximum overlap. ", "thermal_terms": "An ideal gas at 1 bar, of rigid rotors with PBE0-D3(BJ)'s unscaled harmonic vibrations. The entropy of modes under about 100 cm⁻¹ is damped by Grimme's formula. Only one conformer counts, so entropies and free energies of floppy molecules are rough. All the methods share these terms, and the spin–orbit shift.", "charges_and_bond_orders": "Intrinsic charges and spin populations come from the DFT code's own form of intrinsic atomic orbitals, and bond orders are Wiberg–Mayer indices in similar orbitals.", "spin_orbit_coupling": "Its shift is that of self-consistent two-component PBE0, in a triple-zeta basis with spin–orbit core potentials on heavy atoms. A light degenerate radical has its first-order lowering instead, and a free F, Cl or Br atom has its hydride's shift plus that lowering (an atom's from the DFT code's built-in PBE atom)."}, "check_against_measurements": "This reaction counts as unchecked, as the check had too few cases like it. On 36 measured main-group bond enthalpies (nearly all to H, halogens or alkyls, and none of them to Ga or In), ωB97M-V is off by a mean of 10 kJ/mol (3.1%), and passes the marks that were set beforehand.", "check_of_the_search": "Of 139 random reactions that were searched again, with 2.5 times the effort and other random starts, 0 of 263 species and 2 of 32 saddles came out over 4 kJ/mol lower. The largest fall in a barrier was 41 kJ/mol (13%). The reaction enthalpies moved by a mean of 0.1 kJ/mol (0.04%). That leaves out 1 whose repeat hadn't ended.", "doubts": ["Some of these results are doubtful; see the notes after them."], "products_less_reactants": {"enthalpy_at_298_K_kJ_per_mol": {"ωB97M-V": 188.6, "PBE0-D3(BJ)": 169.7, "r²SCAN-D4": 147.1, "ωB97M(2)": 193.0, "CCSD(T)": 187.6}, "agreement": "The 5 values agree on its sign. They span 46 kJ/mol, or 24% of ωB97M-V's.", "its_parts_kJ_per_mol": {"ωB97M-V electronic energy": 200.2, "spin–orbit shift": 0.1, "PBE0-D3(BJ) zero-point energy": -12.5, "heating to 298 K": 0.7}, "PBE0-D3(BJ)_entropy_at_298_K_J_per_mol_K": 180, "ωB97M-V_Gibbs_energy_at_1_bar_kJ_per_mol": {"298 K": 135, "500 K": 96, "700 K": 57}, "D3(BJ)_dispersion's_part_of_PBE0's_value_kJ_per_mol": 13.1}, "the_broken_bond_in_PBE0-D3(BJ)": {"ligand": "allyl", "binds": "by 1 of its 3 possible donor atoms", "distances_Å": {"In–C": [2.193, 2.912, 3.698]}, "sum_of_those_bonds'_orders": 0.86, "relaxed_force_constant_N_per_m": 162, "ligand's_intrinsic_charge_e": -0.33, "ligand's_Bader_charge_e": -0.4, "electronic_energy_to_part_the_unrelaxed_fragments_kJ_per_mol": 247, "their_relaxation_afterwards_kJ_per_mol": {"the rest": -16, "the ligand": -50}}, "ceilings_on_the_rate": {"method": "A rough ceiling, as no path was searched: the equilibrium constant, times the rate at which the two products would rejoin if every collision of hard spheres 5 Å across did so, and at most kT/h. A barrier to rejoining, a change of spin or the need to line up makes the real rate lower, perhaps by powers of ten. It's the forward rate alone, in the high-pressure limit, so a small molecule at a reactor's pressure can be far slower, and a surface far faster. The rates aren't checked against measurements, and an error of 10 kJ/mol changes one 8-fold at 300 °C. The methods share their entropies, whose error can be tenfold too, and isn't in the spread.", "200 °C": {"log10_of_the_rate_per_s": {"ωB97M-V": -1.4, "PBE0-D3(BJ)": 0.7, "r²SCAN-D4": 3.2, "ωB97M(2)": -1.8, "CCSD(T)": -1.2}, "spread_across_methods_in_powers_of_ten": 5.1, "in_ωB97M-V": {"set_by": "the products' parting", "ΔH_kJ_per_mol": 188, "log10_of_the_prefactor_of_exp(−ΔH/RT)_per_s": 19.4}}, "300 °C": {"log10_of_the_rate_per_s": {"ωB97M-V": 2.3, "PBE0-D3(BJ)": 4.0, "r²SCAN-D4": 6.1, "ωB97M(2)": 1.9, "CCSD(T)": 2.4}, "spread_across_methods_in_powers_of_ten": 4.2, "in_ωB97M-V": {"set_by": "the products' parting", "ΔH_kJ_per_mol": 187, "log10_of_the_prefactor_of_exp(−ΔH/RT)_per_s": 19.3}}, "400 °C": {"log10_of_the_rate_per_s": {"ωB97M-V": 4.9, "PBE0-D3(BJ)": 6.4, "r²SCAN-D4": 8.1, "ωB97M(2)": 4.6, "CCSD(T)": 5.0}, "spread_across_methods_in_powers_of_ten": 3.6, "in_ωB97M-V": {"set_by": "the products' parting", "ΔH_kJ_per_mol": 186, "log10_of_the_prefactor_of_exp(−ΔH/RT)_per_s": 19.3}}}, "species": [{"species": "In(allyl)3", "name": "tris(allyl)indium", "formula": "C9H15In", "spin": "singlet", "starts_relaxed": {"by the learned potential": 48, "by DFT, until clearly higher": 6}, "in_PBE0-D3(BJ)": {"bonds_to_the_centre": [{"ligand": "allyl", "count": 2, "binds": "by 1 of its 3 possible donor atoms", "distances_Å": {"In–C": [2.192, 2.904, 3.694]}, "sum_of_those_bonds'_orders": 0.87, "relaxed_force_constant_N_per_m": 162, "ligand's_intrinsic_charge_e": -0.32}, {"ligand": "allyl", "count": 1, "binds": "by 1 of its 3 possible donor atoms", "distances_Å": {"In–C": [2.192, 2.876, 3.633]}, "sum_of_those_bonds'_orders": 0.87, "relaxed_force_constant_N_per_m": 163, "ligand's_intrinsic_charge_e": -0.32}], "angles_degrees": {"allyl–In–allyl": [119]}, "centre's_charge_e": {"intrinsic": 0.97, "Bader": 1.21}, "dipole_moment_D": 1.74, "highest_filled_level_eV": -6.0, "orbital_gap_eV": 4.49, "zero_point_energy_kJ_per_mol": 547.2, "entropy_at_298_K_J_per_mol_K": 504, "strongest_harmonic_infrared_bands_[cm⁻¹,km/mol]": [[463, 79], [746, 80], [899, 146], [1038, 80], [1681, 116]], "atoms_Å": "In 0.000 0.000 0.000; C 1.011 1.338 1.411; C 0.622 2.679 0.932; C -0.407 3.408 1.367; H 0.648 1.129 2.418; H 2.086 1.168 1.358; H 1.218 3.074 0.111; H -0.636 4.372 0.933; H -1.042 3.066 2.179; C 2.415 1.337 -2.460; C 1.331 0.563 -2.528; C 1.094 -0.683 -1.773; H 2.486 2.257 -3.027; H 3.267 1.069 -1.843; H 0.507 0.892 -3.159; H 2.020 -1.158 -1.446; H 0.482 -1.398 -2.320; C -2.189 -0.120 0.009; C -2.544 0.930 -0.968; C -2.724 0.763 -2.280; H -2.572 0.083 1.007; H -2.487 -1.117 -0.315; H -2.607 1.941 -0.568; H -2.664 -0.218 -2.742; H -2.948 1.601 -2.927"}}, {"species": "In(allyl)2", "name": "bis(allyl)indium", "formula": "C6H10In", "spin": "doublet", "⟨S²⟩_in_ωB97M-V": 0.768, "starts_relaxed": {"by the learned potential": 40, "by DFT, until clearly higher": 7}, "in_PBE0-D3(BJ)": {"bonds_to_the_centre": [{"ligand": "allyl", "count": 2, "binds": "by 1 of its 3 possible donor atoms", "distances_Å": {"In–C": [2.276, 2.928, 3.613]}, "sum_of_those_bonds'_orders": 0.89, "relaxed_force_constant_N_per_m": 92, "ligand's_intrinsic_charge_e": -0.28}], "angles_degrees": {"allyl–In–allyl": [114]}, "centre's_charge_e": {"intrinsic": 0.56, "Bader": 0.73}, "centre's_intrinsic_spin_population": 0.5, "dipole_moment_D": 0.55, "highest_filled_level_eV": -4.96, "orbital_gap_eV": 2.17, "zero_point_energy_kJ_per_mol": 360.9, "entropy_at_298_K_J_per_mol_K": 427, "strongest_harmonic_infrared_bands_[cm⁻¹,km/mol]": [[652, 32], [881, 73], [1030, 26], [1209, 36], [1642, 54]], "atoms_Å": "In 0.000 0.000 0.000; C 1.885 0.331 -1.232; C 2.917 0.121 -0.225; C 3.403 1.044 0.618; H 1.878 -0.393 -2.043; H 1.809 1.349 -1.607; H 3.277 -0.900 -0.118; H 4.147 0.791 1.361; H 3.087 2.081 0.567; C 0.128 -1.740 1.462; C 0.821 -2.735 0.654; C 0.252 -3.603 -0.197; H -0.903 -1.985 1.708; H 0.674 -1.393 2.335; H 1.907 -2.725 0.714; H 0.849 -4.287 -0.785; H -0.826 -3.667 -0.306"}}, {"species": "allyl", "name": "allyl radical", "formula": "C3H5", "smiles": "[CH2]C=C", "spin": "doublet", "⟨S²⟩_in_ωB97M-V": 0.783}], "notes_on_the_results": {"doubts": ["The DFT code warned of allyl in CCSD(T) (reference not lowest), so that method's value is less sure."]}, "run_times": ["search over shapes, conformers and spins, with the learned potential OrbMol-v2, 3 runs (8 to 25 atoms): 24 to 480 s each on 4 vCPUs (AMD EPYC).", "PBE0-D3(BJ) relaxations and vibrations, in the DFT code (25 atoms): 699 s on 16 vCPUs (AMD EPYC).", "single points in four functionals, with PBE0's charges and bond orders, in the DFT code (25 atoms): 121 s on 16 vCPUs (AMD EPYC).", "PBE0-D3(BJ) relaxations and vibrations, in the DFT code (17 atoms): 744 s on 8 vCPUs (AMD EPYC).", "single points in four functionals, with PBE0's charges and bond orders, in the DFT code (17 atoms): 113 s on 8 vCPUs (AMD EPYC).", "PBE0-D3(BJ) relaxations and vibrations, in the DFT code (8 atoms): 36 s on 4 vCPUs (AMD EPYC).", "single points in four functionals, with PBE0's charges and bond orders, in the DFT code (8 atoms): 14 s on 4 vCPUs (AMD EPYC).", "PBE0 single points without and with spin–orbit coupling, in the DFT code (25 atoms): 19 s on 8 vCPUs (AMD EPYC).", "CCSD(T) in a triple-zeta basis, and MP2 in a quadruple-zeta one, in the DFT code (25 atoms): 26 s on one H200.", "PBE0 single points without and with spin–orbit coupling, in the DFT code, 2 runs (8 to 17 atoms): 6 to 113 s each on 4 vCPUs (AMD EPYC).", "CCSD(T) in a triple-zeta basis, and MP2 in a quadruple-zeta one, in the DFT code, in which at least one calculation stopped for want of memory (17 atoms): 198 s on 16 vCPUs (AMD EPYC).", "CCSD(T) in a triple-zeta basis, and MP2 in a quadruple-zeta one, in the DFT code (17 atoms): 1,049 s on 32 vCPUs (AMD EPYC).", "CCSD(T) in a triple-zeta basis, and MP2 in a quadruple-zeta one, in the DFT code, 2 runs (8 atoms): 27 to 34 s each on 8 vCPUs (AMD EPYC).", "PBE0-D3(BJ) single points of the two unrelaxed fragments, in the DFT code (17 atoms): 13 s on 8 vCPUs (AMD EPYC)."]}